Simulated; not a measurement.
{"formula": "Tl2CeUS4", "space_group": "P2/m", "property": "electric field gradients and quadrupole couplings", "method": {"name": "r²SCAN+rVV10", "program": "dft", "known_error": "In our tests on 74 crystals, none a known magnet or with a U, 83 quadrupole couplings lay typically 10% from the measured ones, but small ones can be far off, and in four salts with nearly degenerate d orbitals Fe's Mössbauer splittings were mostly 1.6 to 3 times too large."}, "notes": ["The gradients are for atoms at rest. Vzz is the tensor's principal value of largest size. A coupling is the size of eQVzz/h, for the isotope's tabulated quadrupole moment Q (Stone, IAEA, INDC(NDS)-0833, 2021). A site's number counts its element's sites in the structure's order.", "Spin–orbit coupling is left out, which can move the gradients at and beside Tl, Ce and U. In our tests it moved some heavy elements' by next to nothing, and Bi's in Bi₂Se₃ by over half.", "We haven't compared a gradient at Tl1 and Tl2 with measurement, so the known error doesn't cover it.", "The gradients are those of the magnetic state, whose order, uneven filling of the orbitals or slight distortion can give a site a gradient or an asymmetry that the structure's symmetry forbids. Where it makes a site's atoms differ, the largest is given. An NQR line leaves out the hyperfine field of that order, which would split it.", "The remaining notes are on the crystal's structure and ground state.", "r²SCAN leaves the 4f electron of trivalent Ce at the Fermi level, which can make an insulator a metal. A partly filled 4f shell has several states in r²SCAN, and a calculation can end in one that is up to 0.1 eV per atom above the lowest.", "A partly filled 5f shell has several states in r²SCAN, and a calculation can end in one that is up to 0.1 eV per atom above the lowest, with another gap and another ranking of the magnetic orders.", "The ground state's moments on uranium are the spins alone, without the orbital moments that spin–orbit coupling brings. The real moments on uranium, and their order, may be quite different, or they may vanish.", "r²SCAN puts the filled 5f levels of uranium too high and the empty ones too low, so the real gap may be much wider than r²SCAN's.", "With spin–orbit coupling a gap in r²SCAN+rVV10 is usually too narrow, so it needn't be nearer the real one than the gap without.", "r²SCAN+rVV10 can choose the wrong magnetic order, or give one to a crystal that really has none."], "structure": {"cell": {"a": 7.178, "b": 4.143, "c": 7.809, "beta": 107.77}, "sites": [["Tl", "1a", 0, 0, 0], ["Tl", "1e", 0.5, 0.5, 0], ["Ce", "1f", 0, 0.5, 0.5], ["U", "1g", 0.5, 0, 0.5], ["S", "2m", 0.2403, 0, 0.7057], ["S", "2n", 0.2703, 0.5, 0.2957]], "relaxed_in": "r²SCAN+rVV10", "starting_structure": "a calculated one from the Alexandria database"}, "values": {"sites": {"Tl1": {"Vzz_1e21_V_per_m2": -4.88, "asymmetry": 0.57}, "Tl2": {"Vzz_1e21_V_per_m2": -4.24, "asymmetry": 0.52}, "Ce": {"Vzz_1e21_V_per_m2": null}, "U": {"Vzz_1e21_V_per_m2": null}, "S1": {"Vzz_1e21_V_per_m2": 1.37, "asymmetry": 0.02, "Vzz_axis": "at 59° to its shortest bond (to U)", "isotope": "33S", "quadrupole_coupling_size_MHz": 2.29, "highest_NQR_line_MHz": 1.15}, "S2": {"Vzz_1e21_V_per_m2": 1.21, "asymmetry": 0.03, "Vzz_axis": "at 57° to its shortest bond (to U)", "isotope": "33S", "quadrupole_coupling_size_MHz": 2.03, "highest_NQR_line_MHz": 1.01}}}, "ground_state": {"method": "r²SCAN+rVV10", "program": "dft", "energy_above_hull_meV_per_atom": 57, "magnetic_order": "antiferromagnetic"}, "notes_on_the_results": {"notes": ["In 10²¹ V/m², Vzz comes out as +4.79 (asymmetry 0.26) at Ce and +9.9 (asymmetry 0.17) at U. That isn't given as a value, since the f shell may be partly filled, and this calculation can't be relied on for which of its orbitals are filled.", "By Löwdin's projections, S1's p orbital along the axis of Vzz holds 1.53 electrons, and the two across it 1.56 each on average; S2's p orbital along the axis of Vzz holds 1.52 electrons, and the two across it 1.55 each on average. These counts move charge from anions to cations, so they compare only between sites with like neighbours, and to about 0.03 electron. In our tests an imbalance of under 0.2 electron followed the gradient poorly."]}, "run_times": {"this_property": ["r²SCAN+rVV10 single point with electric field gradients (16 atoms, 90 k-points, spin-polarised): 2.6 min on 16 vCPUs (AMD EPYC).", "r²SCAN+rVV10 single point (16 atoms, 90 k-points, spin-polarised): 6.0 min on 16 vCPUs (Intel Xeon).", "Together these used 2.3 vCPU-hours."]}}